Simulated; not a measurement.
{"formula": "FeNb2VSe10", "space_group": "Pm", "property": "one free layer's structure and bands, and the energy to peel it off the crystal", "method": {"name": "r²SCAN+rVV10", "program": "dft", "known_error": "Layers with moments or a Hubbard U are all but untested against measurement, and in our tests of r²SCAN+rVV10 on others its exfoliation energies lay within the wide scatter of measurements for three crystals and 35% under the one measurement for a fourth, and of gapless layers only graphene has been compared, whose work function it put 0.3 eV too low."}, "notes": ["The layer is polar, so its work functions are for its lower face and then its upper one, by the heights in its structure.", "The layer's values leave out spin–orbit coupling.", "The free layer keeps the order of spins that it has within the crystal, and no other was tried.", "r²SCAN can give a metal moments that the real one lacks, so the layer's may be false, and so may the bands that it has with them.", "The shortest contact between the crystal's layers is Se–Se.", "The layer was relaxed with about 14 Å of vacuum between its images, keeping its symmetry, and wasn't tested for distortions or unstable vibrations. Its cell is converged to about 0.3% by its stress, with any steps made between relaxations in fixed cells.", "The space group and the ground state are the bulk crystal's, as are the sizes of the errors in the later notes, though their warnings about the method hold for the layer too.", "The remaining notes are on the crystal's structure and ground state.", "Without a U, r²SCAN+rVV10 can turn an insulating sulfide or selenide with moments into a metal, as r²SCAN did GaV₄S₈ in our tests, though most such metals had no gap in HSE06 either.", "r²SCAN+rVV10 can give a metal moments that are too large, or that the real one lacks, and can choose the wrong order."], "caution": "The crystal's structure or ground state is in some doubt; see the notes after the results.", "structure": {"free_layer": {"layer_group_in_its_standard_setting": "pm11", "cell": {"a": 3.475, "b": 20.817, "gamma": 90.0}, "columns": ["element", "x", "y", "height_Å", "moment_within_its_sphere_μB"], "atoms": [["Fe", 0.0, 0.4996, -0.519, -3.07], ["Fe", 0.0, 0.9996, -0.519, 3.07], ["Nb", 0.5, 0.1713, -1.868, 0.08], ["Nb", 0.5, 0.6713, -1.868, -0.08], ["Nb", 0.0, 0.2282, 1.832, 0.09], ["Nb", 0.0, 0.7282, 1.832, -0.09], ["V", 0.5, 0.3899, 0.294, 1.38], ["V", 0.5, 0.8899, 0.294, -1.38], ["Se", 0.0, 0.1466, -3.779, -0.02], ["Se", 0.0, 0.6466, -3.779, 0.02], ["Se", 0.0, 0.2533, -2.979, 0.01], ["Se", 0.0, 0.7533, -2.979, -0.01], ["Se", 0.5, 0.0393, -2.119, -0.04], ["Se", 0.5, 0.5393, -2.119, 0.04], ["Se", 0.0, 0.3926, -1.488, -0.12], ["Se", 0.0, 0.8926, -1.488, 0.12], ["Se", 0.0, 0.1343, -0.063, 0.02], ["Se", 0.0, 0.6343, -0.063, -0.02], ["Se", 0.5, 0.2656, 0.022, -0.01], ["Se", 0.5, 0.7655, 0.022, 0.01], ["Se", 0.5, 0.4988, 1.198, -0.05], ["Se", 0.5, 0.9988, 1.198, 0.05], ["Se", 0.0, 0.3585, 2.065, -0.07], ["Se", 0.0, 0.8585, 2.065, 0.07], ["Se", 0.5, 0.1443, 2.877, -0.01], ["Se", 0.5, 0.6443, 2.877, 0.01], ["Se", 0.5, 0.2478, 3.779, 0.0], ["Se", 0.5, 0.7478, 3.779, 0.0]], "relaxed_in": "r²SCAN+rVV10"}, "bulk_crystal": {"cell": {"a": 10.473, "b": 3.491, "c": 9.171, "beta": 115.16}, "sites": [["Fe", "1a", 0, 0, 0], ["Nb", "1a", 0.4435, 0, 0.7147], ["Nb", "1b", 0.7179, 0.5, 0.1655], ["V", "1b", 0.1827, 0.5, 0.8914], ["Se", "1a", 0.1728, 0, 0.6825], ["Se", "1a", 0.2548, 0, 0.1064], ["Se", "1a", 0.5941, 0, 0.2819], ["Se", "1a", 0.7144, 0, 0.9497], ["Se", "1a", 0.8446, 0, 0.4002], ["Se", "1b", -0.0085, 0.5, 0.1966], ["Se", "1b", 0.3235, 0.5, 0.4769], ["Se", "1b", 0.4464, 0.5, 0.9305], ["Se", "1b", 0.5722, 0.5, 0.6046], ["Se", "1b", 0.9256, 0.5, 0.7907]], "relaxed_in": "r²SCAN+rVV10", "starting_structure": "a calculated one from the Alexandria database"}}, "values": {"exfoliation_energy_meV_per_Å2": 24.5, "exfoliation_energy_meV_per_atom": 64, "layer_band_gap_eV": 0.0, "layer_states_at_fermi_level_per_eV_per_atom": 0.31, "layer_work_function_eV": [4.76, 4.7], "layer_step_in_vacuum_level_eV": 0.06, "layer_magnetic_order": "antiferromagnetic", "layer_thickness_between_outermost_nuclei_Å": 7.56, "layer_strain_when_freed_percent": {"least": -0.6, "greatest": -0.5}, "layer_spacing_in_the_crystal_Å": 8.3, "shortest_contact_between_layers_Å": 3.31}, "ground_state": {"method": "r²SCAN+rVV10", "program": "dft", "energy_above_hull_meV_per_atom": 10, "magnetic_order": "antiferromagnetic"}, "notes_on_the_results": {"notes": ["The cell given is the layer's magnetic one, with 2 times the area of its chemical cell.", "The remaining notes are on the crystal's structure and ground state.", "The crystal's relaxation moved far from the starting structure."]}, "run_times": {"this_property": ["r²SCAN+rVV10 single point, 10 runs (28 atoms, spin-polarised): from 51 s (48 k-points, cell with vacuum) to 6.8 min (384 k-points) on 16 vCPUs, summing to 39 min.", "r²SCAN+rVV10 relaxation in a fixed cell, 4 runs (28 atoms, 48 k-points, spin-polarised, cell with vacuum): from 84 s (7 steps) to 2.8 min (6 steps) on 16 vCPUs, summing to 8.7 min.", "r²SCAN+rVV10 single point with band energies (28 atoms, 48 k-points, bands at 76 k-points, spin-polarised, cell with vacuum): 4.8 min on 16 vCPUs (AMD EPYC).", "Together these used 14 vCPU-hours."]}}